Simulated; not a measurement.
{"formula": "SrIr6Si4", "space_group": "P-6m2", "property": "optical response and colour of a metal", "method": {"name": "r²SCAN", "program": "dft", "known_error": "In our tests on 21 metals, its reflectance near 633 nm missed the measured one by 4 percentage points in the median, but by 19 to 28 in copper, TiN and AuAl₂, and in an earlier test by 38 in VN."}, "notes": ["The spectrum is that of independent particles, without local fields or spin–orbit coupling. The free electrons' damping isn't calculated, but taken as 0.1 eV. The transitions between bands are smeared by 0.1 eV, and their lifetimes, which would smooth peaks and dips, are left out.", "A reflectance is a flat surface's at normal incidence, and the colour is that of its mirror reflection in daylight. They and ε are means over polarisations. The film is free-standing and has that mean ε, and the sunlight is AM1.5G. The sphere is far smaller than the wavelength, and a value for a range is a mean over photon energy. The dip is the lowest clear local minimum from 390 to 750 nm, and its place is only rough.", "The lowest plasmon is taken as the first energy at which ε₁ rises through zero with an ε₂ under 2, or under 5 if that zero is sharp. The strongest peak of energy loss can lie far higher. Over 8 eV ε₁ often grazes zero, so the plasmon can be many eV wide, and another zero could have counted. Its energy hasn't been tested against measurement."], "structure": {"cell": {"a": 7.031, "c": 3.838}, "sites": [["Sr", "1a", 0, 0, 0], ["Ir", "3j", 0.5328, 0.4672, 0], ["Ir", "3k", 0.2007, 0.7993, 0.5], ["Si", "1c", "1/3", "2/3", 0], ["Si", "3k", 0.8013, 0.1987, 0.5]], "relaxed_in": "r²SCAN", "starting_structure": "a calculated one from the Alexandria database"}, "values": {"unscreened_plasma_energy_of_free_electrons_eV": 3.4, "least_unscreened_plasma_energy_over_polarisations_eV": 3.27, "polarisation_of_plasmon_and_onset": "none, as they are those of the mean ε", "lowest_plasmon_eV": 20.43, "interband_onset_eV": null, "reflectance_percent": {"450 nm": 47, "550 nm": 49, "633 nm": 51, "650 nm": 49}, "permittivity_at_633_nm": {"ε1": 10, "ε2": 21}, "dip_in_reflectance": {"wavelength_nm": 690, "reflectance_percent": 48}, "interband_ε2": {"0.5 eV": 32, "0.75 eV": 28, "1 eV": 24, "1.25 eV": 26, "1.5 eV": 24, "2 eV": 22, "3 eV": 15, "5 eV": 9.1}, "colour_CIELAB": {"L*": 76, "a*": 0, "b*": 3, "C*": 3}, "sunlight_absorbed_by_an_opaque_piece_percent": 48, "daylight_through_a_10_nm_film_percent": 22, "width_of_hyperbolic_range_eV": 0.0, "absorption_of_a_small_sphere_in_water_um2_per_um3": {"400 to 700 nm": 12, "700 to 1350 nm": 4.7}, "mean_interband_ε2_from_800_to_2500_nm": 27}, "ground_state": {"method": "r²SCAN", "program": "dft", "energy_above_hull_meV_per_atom": 2, "magnetic_order": "none"}, "notes_on_the_results": {"notes": ["The free electrons' plasma energy is 3.40 eV (3.3 across c and 3.6 along c). The mean ε₁ first rises through zero at 0.55 eV, but with an ε₂ of 41 that is too damped to count as a plasmon. The lowest zero that is sharp, or has little loss, is the plasmon at 20.43 eV.", "Up to 8 eV, the mean ε₂ of the transitions between bands has a local peak of 35 at 0.6 eV. It is already over 1 at 0.3 eV, the lowest energy that is looked at, so no onset is given. A clear window, in which it stays under 1 just above the plasmon, is looked for only where the plasmon lies under 5 eV.", "At 633 nm, depending on the polarisation, it reflects 52% across c and 48% along c, a contrast of 4 points.", "The absorption of a small sphere of it in water has no strong, clear peak between 0.5 and 5 eV, but rises to 41 μm² per μm³ by 5 eV. The sphere's plasmon needs ε₁ near −3.5 and a small ε₂.", "From 5.89 eV to 6.65 eV, ε₁ is negative for one polarisation and positive for another, and that is the widest of several such stretches. But to count as hyperbolic it has to be larger in size than ε₂ in both, and no such range is 0.05 eV wide. Within that stretch it comes nearest at 6.00 eV, where ε is 2.4 + 7.4i across c and −0.52 + 8.9i along c."]}, "run_times": {"this_property": ["r²SCAN single point with independent-particle optics (11 atoms, 396 k-points, 151 bands, k·p interpolation between the k-points): 93 s on 4 vCPUs (AMD EPYC)."]}}